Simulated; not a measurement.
{"formula": "Fe2IrGe", "space_group": "F-43m", "property": "optical response and colour of a metal", "method": {"name": "r²SCAN", "program": "dft", "known_error": "In our tests on 21 metals, its reflectance near 633 nm missed the measured one by 4 percentage points in the median, but by 19 to 28 in copper, TiN and AuAl₂, and in an earlier test by 38 in VN."}, "notes": ["The spectrum is that of independent particles, without local fields or spin–orbit coupling. The free electrons' damping isn't calculated, but taken as 0.1 eV. The transitions between bands are smeared by 0.1 eV, and their lifetimes, which would smooth peaks and dips, are left out.", "A reflectance is a flat surface's at normal incidence, and the colour is that of its mirror reflection in daylight. They and ε are means over polarisations. The film is free-standing and has that mean ε, and the sunlight is AM1.5G. The sphere is far smaller than the wavelength, and a value for a range is a mean over photon energy. The dip is the lowest clear local minimum from 390 to 750 nm, and its place is only rough.", "These are the figures of the magnetic order that is given, and can change much with that order. The plasma energy and colour can be far off if the moments are false.", "The lowest plasmon is taken as the first energy at which ε₁ rises through zero with an ε₂ under 2, or under 5 if that zero is sharp. The strongest peak of energy loss can lie far higher. Over 8 eV ε₁ often grazes zero, so the plasmon can be many eV wide, and another zero could have counted. Its energy hasn't been tested against measurement.", "The remaining notes are on the crystal's structure and ground state.", "r²SCAN puts the magnetic metals Cr, Fe and Co too low in energy beside many of their compounds, so one that has been made can seem unstable, most of all where that element is among its competing phases.", "r²SCAN can give a metal moments that are too large, or that the real one lacks, and can choose the wrong order."], "structure": {"cell": {"a": 5.914}, "sites": [["Fe", "4a", 0, 0, 0], ["Fe", "4c", 0.25, 0.25, 0.25], ["Ir", "4b", 0.5, 0.5, 0.5], ["Ge", "4d", 0.75, 0.75, 0.75]], "relaxed_in": "r²SCAN", "starting_structure": "a calculated one from the Open Quantum Materials Database"}, "values": {"unscreened_plasma_energy_of_free_electrons_eV": 5.55, "lowest_plasmon_eV": 9.05, "interband_onset_eV": null, "reflectance_percent": {"450 nm": 41, "550 nm": 60, "633 nm": 64, "650 nm": 63}, "permittivity_at_633_nm": {"ε1": -6.1, "ε2": 30}, "dip_in_reflectance": {"wavelength_nm": 420, "reflectance_percent": 36}, "interband_ε2": {"0.5 eV": 29, "0.75 eV": 21, "1 eV": 20, "1.25 eV": 15, "1.5 eV": 24, "2 eV": 28, "3 eV": 9.9, "5 eV": 11}, "plasmonic_quality_−ε1/ε2_at_633_nm": 0.2, "colour_CIELAB": {"L*": 82, "a*": -3, "b*": 17, "C*": 18}, "sunlight_absorbed_by_an_opaque_piece_percent": 42, "daylight_through_a_10_nm_film_percent": 22, "absorption_of_a_small_sphere_in_water_um2_per_um3": {"400 to 700 nm": 16, "700 to 1350 nm": 5.2}, "mean_interband_ε2_from_800_to_2500_nm": 20}, "ground_state": {"method": "r²SCAN", "program": "dft", "energy_above_hull_meV_per_atom": 63, "magnetic_order": "ferromagnetic"}, "notes_on_the_results": {"notes": ["The mean ε₁ first rises through zero at 1.22 eV, but with an ε₂ of 17 that is too damped to count as a plasmon. The lowest zero that is sharp, or has little loss, is the plasmon at 9.05 eV.", "Up to 8 eV, the mean ε₂ of the transitions between bands has local peaks of 35 at 1.8 eV, 21 at 3.3 eV, 11 at 4.9 eV and 8.5 at 7.4 eV. It is already over 1 at 0.3 eV, the lowest energy that is looked at, so no onset is given. A clear window, in which it stays under 1 just above the plasmon, is looked for only where the plasmon lies under 5 eV.", "Between 0.5 and 5 eV, a small sphere of it in water absorbs with its most prominent peak at 2.70 eV, where its cross-section for each volume is 26 μm² per μm³ and ε is −0.58 + 10i. By 5 eV that cross-section has risen further, to 44. The sphere's plasmon needs ε₁ near −3.5 and a small ε₂."]}, "run_times": {"this_property": ["r²SCAN single point with independent-particle optics (4 atoms, 16×16×16 k-mesh, 69 bands, k·p interpolation between the k-points, spin-polarised): 74 s on 4 vCPUs (AMD EPYC)."]}}